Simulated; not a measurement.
{"layers_of": "Mo", "formula": "Mo", "series": "Only the coverage changes.", "face": "Mo(321)", "about": "Part of a network of reactions for the thermal atomic layer deposition of Mo on itself. The slab was cut from the crystal at rev-vdW-DF2's lattice (a = 3.149 Å), and is 8.2 Å thick, with its lowest 45% of atoms held. It has narrow (110) terraces, between close-packed steps. In rev-vdW-DF2's tests of this slab with Cl, CO and an adatom, a finer k-mesh than the energies' moved an energy of adsorption by up to 0.02 eV (0.9%), a wider cell (where the site was the same) by 0.010 eV (0.5%), and more held layers by 0.007 eV (0.4%), where the percentages are of those energies' mean size.", "method": "Plane-wave PAW DFT in our DFT code. rev-vdW-DF2 made the structures and vibrations, from starts that learned potentials proposed, and r²SCAN+rVV10, optB88-vdW and RPBE are single points on those structures. optB88-vdW is close kin to rev-vdW-DF2, so their agreement shows little. RPBE has no dispersion, so it binds large fragments too weakly, to the slab and to each other. A star marks what is adsorbed. Energies are electronic, with no zero-point energy unless they say so. PET-MAD ran with D3 dispersion. The slab is Mo66, with its lowest 30 atoms held, in a cell of 1.11 nm² by 25 Å, with a dipole correction. Its k-mesh is 2×2 shifted for structures and 3×3 for energies, which are extrapolated from a Gaussian smearing of 0.2 eV. Each energy had a search for lower electronic states. rev-vdW-DF2's also tested for a magnet, and the other methods have spin only where it found one. Each layer is the lowest that was found with every copy whole and touching the slab, and with no atom of the slab over about 1.8 Å from its site. It has to repeat with the cell, so an order that doesn't fit is missed. Copies may not come within bonding distance, of about 1.25 single bonds, except by metal, Si or B atoms, or as bare P. Nothing here tests a layer against breaking up, or against a compound of the film.", "known_errors": ["Against 9 binding energies of H, O and small molecules on Ru, Rh and Ir, derived from measurements, the mean absolute error was 0.33 eV (29% of the mean size) in rev-vdW-DF2, 0.49 (43%) in r²SCAN+rVV10, 0.33 (29%) in optB88-vdW and 0.29 (25%) in RPBE. In rev-vdW-DF2, all of them were too strong. RPBE's error is mostly that of NH₃ and two alkanes, which it binds too weakly or not at all. In rev-vdW-DF2, 7 differences between them of over 0.2 eV (0.61 on average) were 25% off, and 100% had the right sign. So rev-vdW-DF2 missed our pass mark (0.2 eV and 25%, with differences under 50% off and 85% right in sign). Trends between faces are barely tested. No measured case had a halogen, a precursor or a large ligand, or was on Mo or a compound.", "Against the 7 densest layers seen in vacuum on Ru and Rh, the mean absolute error was 0.10 of a layer (17% of the mean size) in rev-vdW-DF2, 0.14 (23%) in r²SCAN+rVV10, 0.10 (17%) in optB88-vdW and 0.08 (14%) in RPBE. Ours end where one more molecule binds by under 30 kT, partly at assumed temperatures, and Cl's and Br's were 56% and 31% too dense in rev-vdW-DF2, though slow sticking may limit the measured ones. Against 2 measured falls of binding with coverage on Ru, the mean absolute error was 0.18 eV (41% of the mean size) in rev-vdW-DF2, 0.15 (34%) in r²SCAN+rVV10, 0.18 (40%) in optB88-vdW and 0.07 (16%) in RPBE. So rev-vdW-DF2 met our pass mark (20% in the layers, and 0.2 eV and 50% in the falls). No measured case was of a large ligand, or on Mo or a compound.", "For 42 random fragments and faces, a search twice as long from another seed differed by 0.010 eV a copy on average over 216 counts (4% of their mean change with coverage), and 0.24 at worst, where no atom of the slab had moved by over 0.8 Å. Where one had, it was 0.037 eV a copy on average over 69 counts (11% of their mean change with coverage), and 0.23 at worst.", "In 54 random cases with no spin in the narrower cells, VASP's r²SCAN+rVV10 gave the changes in a copy's mean energy with coverage within 0.011 eV of this program's on average (2.4% of their mean size), and 0.05 eV at worst."], "search": "At each count the learned potential PET-MAD began 64 to 96 relaxations, of ordered and random arrangements and of changes to the lowest. Another learned potential also ranked the lowest, with short anneals. DFT relaxed up to 3 of each count, and a lower one may exist.", "reaction": "Mo(solid) → Mo*", "how_to_read": "A further copy's energy is the mean for those added since the row before. Structures have z from the clean slab's highest atom. Only the last listed copy vibrates, with everything else still, and it needn't be a typical one.", "clean_face_in_rev-vdW-DF2": {"sides_Å": [[9.96, 0.0], [-1.99, 11.18]], "repeats_of_its_smallest_cell": 6, "work_function_eV": 4.45, "highest_atoms_Å": "Mo 5.02 -0.02 -2.32; Mo 5.02 9.29 -2.31; Mo 3.02 1.84 -2.32; Mo 7.01 7.43 -2.32; Mo -0.96 5.56 -2.31; Mo 1.03 3.70 -2.32; Mo 6.00 2.38 -1.45; Mo 7.99 0.52 -1.45; Mo 4.01 4.24 -1.45; Mo 7.99 9.83 -1.45; Mo 0.03 7.97 -1.45; Mo 2.02 6.10 -1.45; Mo 0.97 10.40 -0.74; Mo 2.96 8.54 -0.74; Mo 0.97 1.08 -0.74; Mo 4.95 6.67 -0.74; Mo 6.94 4.81 -0.74; Mo 8.93 2.95 -0.74; Mo 3.97 10.88 0.00; Mo 5.96 9.02 0.00; Mo 3.96 1.57 0.00; Mo 7.95 7.16 0.00; Mo -0.02 5.30 0.00; Mo 1.97 3.43 0.00"}, "layers": [{"copies": 1, "per_nm²": 0.9, "each_further_copy_eV": {"rev-vdW-DF2": 0.53, "r²SCAN+rVV10": 0.58, "optB88-vdW": 0.5, "RPBE": 0.5, "range": "0.08 eV, 15% of their mean size (0.08 eV without RPBE)", "signs": "agree"}, "in_rev-vdW-DF2": {"copies_by_their_bonds": {"Mo to 6 Mo": 1}, "bonds_to_the_slab_Å": {"Mo–Mo": "2.39 to 3.01"}, "mean_bader_charge_e": -0.13, "work_function_eV": 4.35, "largest_move_of_a_slab_atom_Å": 0.09, "the_last_copy's_wavenumbers_cm-1": "83 102 211", "structure_Å": "Mo 0.87 7.80 0.70"}}, {"copies": 4, "per_nm²": 3.6, "each_further_copy_eV": {"rev-vdW-DF2": -0.04, "r²SCAN+rVV10": -0.05, "optB88-vdW": -0.03, "RPBE": -0.04, "range": "0.02 eV, of values near zero (0.02 eV without RPBE)", "signs": "too near zero to tell"}, "mean_of_all_copies_eV": {"rev-vdW-DF2": 0.1, "r²SCAN+rVV10": 0.11, "optB88-vdW": 0.1, "RPBE": 0.1}, "in_rev-vdW-DF2": {"copies_by_their_bonds": {"Mo to 6 Mo": 4}, "bonds_to_the_slab_Å": {"Mo–Mo": "2.47 to 3.20"}, "to_the_nearest_other_copy_Å": "2.61 to 2.62", "contacts_of_bonding_length_between_copies": {"Mo–Mo": 3}, "mean_bader_charge_e": -0.12, "work_function_eV": 4.35, "largest_move_of_a_slab_atom_Å": 0.13, "the_last_copy's_wavenumbers_cm-1": "133 149 180", "structure_Å": "Mo -1.07 9.62 0.79; Mo 8.94 0.21 0.82; Mo 5.02 3.91 0.82; Mo 6.92 2.12 0.82"}}, {"copies": 6, "per_nm²": 5.4, "each_further_copy_eV": {"rev-vdW-DF2": -0.28, "r²SCAN+rVV10": -0.31, "optB88-vdW": -0.26, "RPBE": -0.26, "range": "0.05 eV, 18% of their mean size (0.05 eV without RPBE)", "signs": "agree"}, "mean_of_all_copies_eV": {"rev-vdW-DF2": -0.02, "r²SCAN+rVV10": -0.03, "optB88-vdW": -0.02, "RPBE": -0.02}, "in_rev-vdW-DF2": {"copies_by_their_bonds": {"Mo to 6 Mo": 6}, "bonds_to_the_slab_Å": {"Mo–Mo": "2.51 to 3.12"}, "to_the_nearest_other_copy_Å": "2.73", "contacts_of_bonding_length_between_copies": {"Mo–Mo": 6}, "mean_bader_charge_e": -0.13, "work_function_eV": 4.43, "largest_move_of_a_slab_atom_Å": 0.13, "the_last_copy's_wavenumbers_cm-1": "126 134 180", "structure_Å": "Mo -1.03 9.57 0.83; Mo 8.93 0.25 0.83; Mo 0.96 7.70 0.83; Mo 6.94 2.11 0.83; Mo 2.95 5.84 0.83; Mo 4.95 3.98 0.83"}}, {"copies": 8, "per_nm²": 7.2, "each_further_copy_eV": {"rev-vdW-DF2": 0.22, "r²SCAN+rVV10": 0.25, "optB88-vdW": 0.21, "RPBE": 0.2, "range": "0.05 eV, 23% of their mean size (0.04 eV without RPBE)", "signs": "agree"}, "mean_of_all_copies_eV": {"rev-vdW-DF2": 0.04, "r²SCAN+rVV10": 0.04, "optB88-vdW": 0.04, "RPBE": 0.03}, "in_rev-vdW-DF2": {"copies_by_their_bonds": {"Mo to 6 Mo": 6, "Mo to 4 Mo": 2}, "bonds_to_the_slab_Å": {"Mo–Mo": "2.50 to 3.24"}, "to_the_nearest_other_copy_Å": "2.49 to 2.73", "contacts_of_bonding_length_between_copies": {"Mo–Mo": 11}, "mean_bader_charge_e": -0.11, "work_function_eV": 4.32, "largest_move_of_a_slab_atom_Å": 0.21, "the_last_copy_is_bonded": "Mo to 6 Mo", "the_last_copy's_wavenumbers_cm-1": "129 140 182", "structure_Å": "Mo 8.90 0.25 0.84; Mo 0.97 7.77 0.88; Mo 2.06 0.63 1.66; Mo 1.92 10.15 1.65; Mo 4.93 3.98 0.85; Mo -1.02 9.61 0.92; Mo 2.94 5.86 0.86; Mo 6.93 2.11 0.84"}}, {"copies": 10, "per_nm²": 9.0, "each_further_copy_eV": {"rev-vdW-DF2": 0.06, "r²SCAN+rVV10": 0.07, "optB88-vdW": 0.06, "RPBE": 0.06, "range": "0.01 eV, of values near zero (0.01 eV without RPBE)", "signs": "agree"}, "mean_of_all_copies_eV": {"rev-vdW-DF2": 0.04, "r²SCAN+rVV10": 0.05, "optB88-vdW": 0.04, "RPBE": 0.04}, "in_rev-vdW-DF2": {"copies_by_their_bonds": {"Mo to 6 Mo": 6, "Mo to 4 Mo": 4}, "bonds_to_the_slab_Å": {"Mo–Mo": "2.48 to 3.14"}, "to_the_nearest_other_copy_Å": "2.59 to 2.72", "contacts_of_bonding_length_between_copies": {"Mo–Mo": 17}, "mean_bader_charge_e": -0.09, "work_function_eV": 4.34, "largest_move_of_a_slab_atom_Å": 0.23, "the_last_copy_is_bonded": "Mo to 4 Mo", "the_last_copy's_wavenumbers_cm-1": "110 115 191", "structure_Å": "Mo 1.92 0.84 1.64; Mo 0.94 7.70 0.88; Mo -1.03 9.63 0.90; Mo 6.93 2.18 0.91; Mo 2.93 5.84 0.88; Mo 8.93 0.28 0.92; Mo 4.94 4.02 0.92; Mo -0.01 2.59 1.67; Mo 7.92 4.50 1.67; Mo 6.03 6.28 1.66"}}, {"copies": 12, "per_nm²": 10.8, "each_further_copy_eV": {"rev-vdW-DF2": -0.23, "r²SCAN+rVV10": -0.24, "optB88-vdW": -0.21, "RPBE": -0.21, "range": "0.03 eV, 13% of their mean size (0.03 eV without RPBE)", "signs": "agree"}, "mean_of_all_copies_eV": {"rev-vdW-DF2": 0.0, "r²SCAN+rVV10": 0.0, "optB88-vdW": 0.0, "RPBE": 0.0}, "in_rev-vdW-DF2": {"copies_by_their_bonds": {"Mo to 6 Mo": 6, "Mo to 4 Mo": 6}, "bonds_to_the_slab_Å": {"Mo–Mo": "2.52 to 3.11"}, "to_the_nearest_other_copy_Å": "2.66", "contacts_of_bonding_length_between_copies": {"Mo–Mo": 24}, "mean_bader_charge_e": -0.08, "work_function_eV": 4.45, "largest_move_of_a_slab_atom_Å": 0.23, "the_last_copy_is_bonded": "Mo to 4 Mo", "the_last_copy's_wavenumbers_cm-1": "123 133 177", "structure_Å": "Mo 4.94 4.02 0.93; Mo 3.95 -1.09 1.68; Mo 2.94 5.88 0.93; Mo 0.95 7.74 0.93; Mo -1.04 9.60 0.93; Mo 5.95 6.36 1.68; Mo 3.95 8.22 1.68; Mo 7.94 4.49 1.68; Mo 8.92 0.29 0.93; Mo 1.96 0.77 1.68; Mo 6.93 2.15 0.93; Mo -0.03 2.63 1.68"}}, {"copies": 14, "per_nm²": 12.6, "each_further_copy_eV": {"rev-vdW-DF2": 0.19, "r²SCAN+rVV10": 0.2, "optB88-vdW": 0.17, "RPBE": 0.16, "range": "0.04 eV, 22% of their mean size (0.03 eV without RPBE)", "signs": "agree"}, "mean_of_all_copies_eV": {"rev-vdW-DF2": 0.02, "r²SCAN+rVV10": 0.03, "optB88-vdW": 0.02, "RPBE": 0.02}, "in_rev-vdW-DF2": {"copies_by_their_bonds": {"Mo to 6 Mo": 6, "Mo to 4 Mo": 6, "Mo to 2 Mo": 2}, "bonds_to_the_slab_Å": {"Mo–Mo": "2.52 to 3.19"}, "to_the_nearest_other_copy_Å": "2.49 to 2.73", "contacts_of_bonding_length_between_copies": {"Mo–Mo": 33}, "mean_bader_charge_e": -0.07, "work_function_eV": 4.32, "largest_move_of_a_slab_atom_Å": 0.24, "the_last_copy_is_bonded": "Mo to 2 Mo", "the_last_copy's_wavenumbers_cm-1": "121 136 188", "structure_Å": "Mo 4.93 4.00 0.99; Mo 1.95 10.10 1.71; Mo 2.97 5.88 1.05; Mo 0.96 7.76 0.99; Mo -1.03 9.57 0.94; Mo 5.94 6.36 1.69; Mo 3.94 8.23 1.71; Mo 7.92 4.50 1.69; Mo 8.94 0.27 0.95; Mo 1.97 0.85 1.72; Mo 6.95 2.15 0.97; Mo -0.02 2.69 1.76; Mo 1.06 4.89 2.50; Mo 2.92 3.23 2.49"}}, {"copies": 18, "per_nm²": 16.2, "each_further_copy_eV": {"rev-vdW-DF2": -0.1, "r²SCAN+rVV10": -0.11, "optB88-vdW": -0.09, "RPBE": -0.08, "range": "0.03 eV, of values near zero (0.02 eV without RPBE)", "signs": "agree"}, "mean_of_all_copies_eV": {"rev-vdW-DF2": 0.0, "r²SCAN+rVV10": 0.0, "optB88-vdW": 0.0, "RPBE": 0.0}, "in_rev-vdW-DF2": {"copies_by_their_bonds": {"Mo to 2 Mo": 6, "Mo to 6 Mo": 6, "Mo to 4 Mo": 6}, "bonds_to_the_slab_Å": {"Mo–Mo": "2.52 to 3.18"}, "to_the_nearest_other_copy_Å": "2.61 to 2.66", "contacts_of_bonding_length_between_copies": {"Mo–Mo": 54}, "mean_bader_charge_e": -0.05, "work_function_eV": 4.45, "largest_move_of_a_slab_atom_Å": 0.2, "the_last_copy_is_bonded": "Mo to 2 Mo", "the_last_copy's_wavenumbers_cm-1": "122 133 177", "structure_Å": "Mo 2.96 3.17 2.52; Mo 1.00 7.71 1.07; Mo 7.92 4.55 1.77; Mo 1.95 0.83 1.77; Mo 4.98 3.99 1.07; Mo 3.94 8.28 1.77; Mo 6.97 2.13 1.07; Mo -1.00 9.58 1.07; Mo 5.93 6.41 1.77; Mo 1.95 10.14 1.77; Mo 8.96 0.26 1.07; Mo 6.94 8.76 2.52; Mo 4.95 1.31 2.52; Mo 4.96 10.62 2.52; Mo 2.99 5.85 1.07; Mo -0.04 2.69 1.77; Mo 0.97 5.03 2.52; Mo -1.02 6.89 2.52"}}], "denser_layers": "With 19 copies PET-MAD's relaxations left no such layer: a copy rose out of contact with the slab (32 starts). DFT didn't try that count. So the last row is where the search ended, and a real layer may saturate before or after it.", "unevenness": "In rev-vdW-DF2 these counts lie above patches of a thinner and a denser layer: 4 (0.51 eV a cell), 8 (0.43 eV a cell), 10 (0.54 eV a cell), 14 (0.42 eV a cell). Either the copies gather into islands, or the cell or the search missed a lower arrangement.", "whether_the_methods_agree_on_further_copies": {"margin_eV": 0.05, "on_each_member's_sign": {"agree": 7, "disagree": 0, "too_close_to_tell": 1}, "on_each_pair's_order": {"agree": 25, "disagree": 0, "too_close_to_tell": 3}}, "run_times": ["a search for a fragment's layers with the learned potential PET-MAD (90 atoms): 1,154 s on 16 vCPUs (AMD EPYC).", "anneals by molecular dynamics, and relaxations with a learned potential, and not DFT, 8 runs (67 to 84 atoms): 25 to 104 s each on one shared H100.", "relaxations with a learned potential, and not DFT, 8 runs (67 to 84 atoms): 1 to 2 s each on one shared H100.", "rev-vdW-DF2 relaxation of a slab in our DFT code, 20 runs (66 to 84 atoms): 29 to 248 s each on 16 vCPUs (AMD EPYC).", "rev-vdW-DF2 single point on a slab in our DFT code, with a search for lower electronic states, 10 runs (66 to 84 atoms): 16 to 662 s each on 16 vCPUs (AMD EPYC).", "r²SCAN+rVV10 single point on a slab in our DFT code, with a search for lower electronic states, 9 runs (66 to 84 atoms): 117 to 313 s each on 16 vCPUs (AMD EPYC).", "optB88-vdW single point on a slab in our DFT code, with a search for lower electronic states, 9 runs (66 to 84 atoms): 36 to 118 s each on 16 vCPUs (AMD EPYC).", "RPBE single point on a slab in our DFT code, with a search for lower electronic states, 9 runs (66 to 84 atoms): 34 to 83 s each on 16 vCPUs (AMD EPYC).", "rev-vdW-DF2 force constants of an adsorbate by finite differences in our DFT code, 8 runs (67 to 84 atoms): 119 to 159 s each on 16 vCPUs (AMD EPYC)."]}